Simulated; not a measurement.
{"formula": "ScSnTaO6", "space_group": "P4_2nm", "property": "spin–orbit splittings at the band edges", "method": {"name": "r²SCAN with spin–orbit coupling", "program": "dft", "known_error": "In our tests on 11 semiconductors with no atom heavier than tellurium, r²SCAN's split-off energies were typically 5% under the measured ones (in Carrier and Wei, arXiv:cond-mat/0403409), while its gaps are usually too narrow, and its spin splittings have had only one test against measurement (Sakano et al., arXiv:1205.3005)."}, "notes": ["The bands, and so the gap, were made self-consistent with spin–orbit coupling, with no atom moved.", "The remaining notes are on the crystal's structure and ground state.", "In a wide-gap oxide of Ti, V, Nb, Ta, Mo or W, the gap in r²SCAN is typically 0 to 15% below the measured edge of absorption, by our tests."], "structure": {"cell": {"a": 4.769, "c": 9.457}, "sites": [["Sc", "2a", 0, 0, 0], ["Sn", "2a", 0, 0, 0.3318], ["Ta", "2a", 0, 0, 0.6678], ["O", "4c", 0.1896, 0.1896, 0.5038], ["O", "4c", 0.1945, 0.1945, 0.8228], ["O", "4c", 0.2036, 0.2036, 0.1693]], "relaxed_in": "r²SCAN", "starting_structure": "a calculated one from the Alexandria database"}, "values": {"r²SCAN_gap_without_the_coupling_eV": 3.12, "r²SCAN_gap_with_the_coupling_eV": 3.12, "valence_top_at": "Γ", "conduction_bottom_at": "Γ", "valence_spin_splitting_meV": 0, "valence_spin_splitting_coefficient_α_eV_Å": "under 0.05", "conduction_spin_splitting_meV": 0, "conduction_spin_splitting_coefficient_α_eV_Å": "under 0.05"}, "ground_state": {"method": "r²SCAN", "program": "dft", "energy_above_hull_meV_per_atom": 36, "magnetic_order": "none"}, "notes_on_the_results": {"notes": ["Without the coupling, neither edge is a threefold level that lies clear of the other bands, so no split-off energy is given.", "Spins at the valence edge: the band's two branches lie within 1 meV of each other. Near Γ they have no splitting that is linear in k, or one with a coefficient under 0.05 eV Å.", "Spins at the conduction edge: the band's two branches lie within 1 meV of each other. Near Γ they have no splitting that is linear in k, or one with a coefficient under 0.05 eV Å. The fit gives about 0.010, which is too small to be resolved here."]}, "run_times": {"this_property": ["r²SCAN+SOC single point with band energies (18 atoms, 75 k-points, with a search for the band edges over many further k-points): 64 s on 16 vCPUs (AMD EPYC)."]}}